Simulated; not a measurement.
{"formula": "BaMn2F6", "space_group": "P-31m", "property": "phonon spectrum", "method": {"name": "harmonic phonons by finite displacements in r²SCAN+U", "program": "Our DFT code for the forces and phonopy 4.13 for the interpolation, with our own scripts for the force constants and sums", "known_error": "In our tests of r²SCAN, 11 of 136 crystals with a measured structure had an imaginary mode, and in 7 crystals whose lowest mode was at 20i to 73i cm⁻¹, VASP's lay within 9 cm⁻¹ of it."}, "notes": ["The force constants are from frozen waves at 4 distinct wavevectors, on a superlattice that is at least 11 Å across.", "The LO–TO splitting is from Born charges and ε∞ found by perturbation theory in our DFT code with PBEsol+U, on the crystal as relaxed in PBEsol+U, with a U of 3.9 eV on Mn, so the longitudinal modes and the highest frequency are less sure than the rest.", "The optical frequencies at Γ are without the shift of the longitudinal modes.", "The zone's boundary is listed only where a wave doubles the cell.", "The dispersion's lines are in the reciprocal axes of the conventional cell, and run from Γ up to the wave that doubles the primitive cell. A point with * is interpolated, which is least sure for the lowest branches, and can make a real mode imaginary. At ζ = 0 the longitudinal modes have their shift for that direction.", "A negative frequency is an imaginary one.", "The remaining notes are on the crystal's structure and ground state.", "In our tests on five chlorides and bromides, the gap in r²SCAN with a U was up to 1.5 eV too narrow. We have tested no fluoride, whose gap may be several eV too narrow.", "r²SCAN+U can choose the wrong magnetic order, or give one to a crystal that really has none."], "caution": "Some of these results are doubtful; see the notes after them.", "structure": {"cell": {"a": 5.602, "c": 5.535}, "sites": [["Ba", "1a", 0, 0, 0], ["Mn", "2d", "1/3", "2/3", 0.5], ["F", "6k", 0.3701, 0, 0.2901]], "relaxed_in": "r²SCAN+U (U = 1.7 eV on Mn)", "starting_structure": "a calculated one from the Alexandria database"}, "values": {"has_imaginary_modes": true, "most_imaginary_frequency_cm-1": -25, "most_imaginary_at": "L", "highest_frequency_cm-1": 445, "optical_frequencies_at_gamma_cm-1": [58, 101, 101, 102, 102, 114, 154, 154, 169, 192, 232, 232, 248, 248, 272, 272, 309, 309, 321, 331, 370, 370, 388, 412], "highest_longitudinal_frequency_at_gamma_cm-1": 445, "frequencies_at_zone_boundary_cm-1": {"L": [-25, 51, 66, 68, 83, 102, 105, 112, 119, 136, 163, 175, 197, 213, 231, 245, 261, 281, 303, 312, 332, 340, 343, 354, 395, 404, 408], "M": [31, 37, 56, 79, 84, 93, 112, 122, 136, 162, 166, 168, 170, 199, 231, 247, 255, 278, 309, 314, 322, 324, 348, 363, 399, 415, 424], "A": [72, 72, 73, 73, 81, 83, 83, 121, 121, 146, 164, 164, 187, 230, 230, 245, 245, 281, 281, 314, 314, 322, 361, 361, 384, 415, 444]}, "dispersion_cm-1": {"(ζ, 0, 0)": {"ζ = 0": [0, 0, 0, 58, 101, 101, 102, 114, 123, 154, 164, 169, 192, 232, 232, 248, 248, 272, 275, 309, 321, 331, 370, 370, 388, 412, 438], "ζ = 1/4*": [16, 47, 63, 67, 72, 103, 110, 112, 120, 157, 159, 177, 183, 216, 233, 247, 253, 275, 290, 311, 320, 327, 363, 367, 395, 409, 434], "ζ = 1/2": [31, 37, 56, 79, 84, 93, 112, 122, 136, 162, 166, 168, 170, 199, 231, 247, 255, 278, 309, 314, 322, 324, 348, 363, 399, 415, 424]}, "(ζ, ζ, 0)": {"ζ = 0": [0, 0, 0, 58, 101, 101, 102, 114, 123, 154, 164, 169, 192, 232, 232, 248, 248, 272, 275, 309, 321, 331, 370, 370, 388, 412, 438], "ζ = 1/3*": [35, 35, 66, 66, 79, 83, 107, 140, 140, 164, 164, 177, 182, 182, 230, 232, 272, 272, 311, 313, 320, 320, 358, 358, 412, 413, 413], "ζ = 1/2": [31, 37, 56, 79, 84, 93, 112, 122, 136, 162, 166, 168, 170, 199, 231, 247, 255, 278, 309, 314, 322, 324, 348, 363, 399, 415, 424]}, "(0, 0, ζ)": {"ζ = 0": [0, 0, 0, 90, 101, 101, 102, 102, 114, 154, 154, 169, 199, 232, 232, 248, 248, 272, 272, 309, 309, 321, 370, 370, 388, 412, 445], "ζ = 1/4*": [40, 40, 56, 90, 90, 97, 97, 103, 118, 158, 159, 159, 196, 231, 231, 246, 246, 277, 277, 311, 311, 321, 366, 366, 386, 414, 445], "ζ = 1/2": [72, 72, 73, 73, 81, 83, 83, 121, 121, 146, 164, 164, 187, 230, 230, 245, 245, 281, 281, 314, 314, 322, 361, 361, 384, 415, 444]}}, "density_of_states": {"bin_width_cm-1": 25, "percent_of_modes": [1, 5, 8, 8, 9, 4, 7, 6, 3, 8, 4, 6, 10, 4, 7, 3, 7, 1], "percent_imaginary": 0.1}, "mean_frequency_cm-1": null, "zero_point_energy_meV_per_atom": null, "vibrational_entropy_J_per_K_mol_atoms": null, "isochoric_heat_capacity_J_per_K_mol_atoms": null}, "ground_state": {"method": "r²SCAN+U", "program": "our DFT code", "energy_above_hull_meV_per_atom": 26, "magnetic_order": "ferromagnetic", "kind_of_order_is_decided_in_this_method": false}, "notes_on_the_results": {"notes": ["There are imaginary modes at 1 of the 4 wavevectors that were calculated. The lowest calculated mode is 25i cm⁻¹ at L. It has 52% of its kinetic energy on Ba, 33% on F and 16% on Mn, and moves the atoms mostly perpendicular to c. So the crystal would probably distort at 0 K, unless zero-point motion prevents it. Heat can make such a structure stable, which harmonic phonons can't show.", "The sums over the modes don't count as values, since they need every mode to be real. With every imaginary mode, which is 0.1% of all, taken as a real one of the same size, the sums over the zone give a mean frequency of 216 cm⁻¹, a zero-point energy of 40.2 meV per atom, and at 298 K an entropy of 30.4 and a heat capacity of 22.3 J/(K·mol of atoms).", "The forces are those of its calculated ferromagnetic order at 0 K.", "The remaining notes are on the crystal's structure and ground state.", "The magnetic order is undecided, since the lowest states are too close to rank with confidence.", "The gap depends on the order: in r²SCAN+U and on the same k-points, another state, with opposed spins and no net moment, has a gap that is 0.25 eV wider."]}, "run_times": {"this_property": ["Our DFT code, r²SCAN+U single point (9 atoms, 192 k-points, spin-polarised): 21 s on 4 vCPUs (AMD EPYC).", "Our DFT code, r²SCAN+U single point, 28 runs (spin-polarised): from 12 s (9 atoms, 192 k-points) to 33 s (18 atoms, 96 k-points) on 16 vCPUs (AMD EPYC), summing to 11 min.", "Our DFT code, PBEsol+U single point, 2 runs (9 atoms, spin-polarised): 8 s (4×4×4 k-mesh) and 14 s (7×7×7 k-mesh) on 4 vCPUs (AMD EPYC).", "Our DFT code, PBEsol+U relaxation (9 atoms, 4×4×4 k-mesh, spin-polarised, 5 steps): 10 s on 4 vCPUs (AMD EPYC).", "Our DFT code, PBEsol+U single point with band energies, 3 runs (9 atoms, 7×7×7 k-mesh, spin-polarised): from 16 s (bands at 15 k-points) to 25 s (bands at 67 k-points) on 4 vCPUs (AMD EPYC), summing to 57 s.", "Our DFT code, PBEsol+U DFPT permittivity and Born charges with their ground state (9 atoms, 80 k-points, further k-points of its own for the field's response, spin-polarised): 15 s on 16 vCPUs (AMD EPYC).", "phonopy, phonon spectrum and thermal properties from given force constants (9 atoms): 3 s on 4 vCPUs (AMD EPYC).", "phonopy, phonon density of states from given force constants (9 atoms): 3 s on 4 vCPUs (AMD EPYC).", "phonopy, phonon dispersion from given force constants (9 atoms): 2 s on 4 vCPUs (AMD EPYC).", "Together these used 3.3 vCPU-hours."]}}